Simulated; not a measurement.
{"molecule": "IrH(PF3)2", "what": "The cross section and rate for the ionisation of hydridobis(trifluorophosphine)iridium by electrons, with its polarisability, in the gas", "formula": "HF6IrP2", "ligands": {"PF3": "trifluorophosphine"}, "about": "Each species is calculated as one molecule in vacuum, in its lowest form found. Molecules are chosen to fill series, and some have never been made.", "series": ["The ions of MH(PF3)2, in the gas", "The ions of IrH(PF3)ₙ, in the gas"], "method": {"structure": "The lowest form found of the neutral, a singlet, from starts that the learned potential OrbMol-v2 proposed. It was relaxed in ωB97X-D3(BJ), in PySCF.", "cross_section": "The binary-encounter-Bethe (BEB) model of Kim and Rudd (Phys. Rev. A 50, 3954), a formula with no fitted constant, on the binding and kinetic energies of Hartree–Fock orbitals from PySCF 2.15.1. Those are in def2-TZVP. The level with the largest share (99%) of the orbital that ωB97X-D3(BJ)'s ion lacks is moved to ωB97M-V's vertical ionisation energy, as is any that lies above that, and the others keep Hartree–Fock's energies, which are often too deep. The rates depend strongly on those levels, so they're rougher than the peak. It's the total over all the ions that a collision gives, but leaves out excitation followed by autoionisation. Orbitals of like energies are listed together. Atoms beyond Ne have that basis uncontracted, and SBKJC core potentials, after Huo and Kim (Chem. Phys. Lett. 319, 576). Ionisation from those cores is left out.", "on_G₀W₀'s_levels": "The same sum, on ωB97X-D3(BJ)'s orbitals in that basis, with their binding energies from PySCF's G₀W₀ (density-fitted, by analytic continuation), and with no level moved. Each estimates a band of the photoelectron spectrum, without spin–orbit coupling, though beyond about 20 eV a real band often breaks up into satellites. Levels that DFT puts deeper than 40 eV only keep DFT's energies, and are marked so. A level's make-up is Löwdin's, in the free atoms' orbitals.", "dipole_and_polarisability": "ωB97M-V without its VV10 term, in PySCF, with all electrons in x2c-TZVPPall and diffuse functions. The polarisability is the electronic part alone, from the dipole in small static fields."}, "checks_against_measurements": ["On 1 measured peak cross section of a transition metal's compound, BEB on Hartree–Fock's levels is off by 0.30 Å² (2.0%), but that is too few to judge. BEB on G₀W₀'s levels is off by 9.7%.", "The rates, and the cross sections away from the peak, aren't checked.", "On 23 measured first photoelectron bands of transition metals' compounds (mostly closed shells), G₀W₀ is off by a mean of 0.25 eV (2.6%) and at most 0.7 eV, which passes the limit of 5% that was set beforehand. Their deeper levels aren't checked.", "On 16 measured polarisabilities (of hydrides, halides, three metallocenes and OsO4), ωB97M-V is off by a mean of 0.31 Å³ (3.6%), which passes the limit of 6% that was set beforehand, as do its trends. It had no case like this one, so this counts as unchecked."], "vertical_ionisation_energy_eV": {"ωB97M-V": 8.88, "PBE0-D3(BJ)": 8.96, "r²SCAN-D4": 8.9, "B2GP-PLYP-D3(BJ)": 9.21}, "Hartree–Fock_orbitals_[binding_eV,kinetic_eV,electrons]": [[9.9, 47.3, 4, "moved to the ionisation energy"], [11.0, 56.7, 2], [11.9, 52.9, 2], [13.9, 31.5, 2], [14.6, 50.3, 2], [16.7, 51.0, 2], [18.5, 89.8, 8], [18.8, 88.2, 4], [20.0, 81.7, 8], [21.4, 66.4, 4], [21.8, 75.0, 8], [25.4, 62.3, 4], [44.8, 104.7, 8], [46.3, 92.6, 4], [66.2, 59.7, 6], [113.5, 45.5, 2], [717.0, 1013.4, 12]], "BEB_cross_section_Å²": {"10 eV": 0.306, "12 eV": 0.934, "15 eV": 2.15, "20 eV": 4.32, "30 eV": 9.07, "50 eV": 14.0, "70 eV": 15.8, "100 eV": 16.3, "200 eV": 14.3, "500 eV": 9.19, "1000 eV": 5.78}, "its_peak": {"eV": 98, "Å²": 16.3}, "BEB_rate_coefficient_for_Maxwellian_electrons_m³_per_s": {"kT = 2 eV": {"value": 4.6e-16, "with_the_methods'_highest_and_lowest_ionisation_energies": [3.9e-16, 4.6e-16]}, "kT = 3 eV": {"value": 3.1e-15, "with_the_methods'_highest_and_lowest_ionisation_energies": [2.8e-15, 3.1e-15]}, "kT = 5 eV": {"value": 1.8e-14, "with_the_methods'_highest_and_lowest_ionisation_energies": [1.7e-14, 1.8e-14]}, "kT = 10 eV": {"value": 9.4e-14, "with_the_methods'_highest_and_lowest_ionisation_energies": [9.1e-14, 9.4e-14]}}, "on_G₀W₀'s_levels": {"G₀W₀_levels_[binding_eV,kinetic_eV,electrons,make-up]": [[8.9, 48.9, 4, "66% Ir 5d"], [9.2, 55.9, 2, "97% Ir 5d"], [10.4, 53.8, 2, "87% Ir 5d"], [13.0, 57.4, 2, "34% F 2p, 26% Ir 5d"], [13.4, 34.8, 2, "45% H 1s, 43% Ir 5d"], [15.0, 62.2, 2, "53% F 2p"], [15.8, 93.0, 4, "100% F 2p"], [16.3, 88.4, 8, "96% F 2p"], [17.4, 81.8, 8, "98% F 2p"], [18.6, 64.1, 2, "75% F 2p"], [18.8, 56.5, 2, "62% F 2p, 23% P 3p"], [19.4, 75.6, 8, "82% F 2p"], [22.6, 61.8, 4, "55% F 2p, 25% P 3s"], [38.3, 105.4, 8, "88% F 2s"], [39.8, 90.1, 4, "75% F 2s"], [59.3, 60.2, 6, "99% Ir 5p", "DFT's"], [102.4, 46.7, 2, "97% Ir 5s", "DFT's"], [675.1, 1012.8, 12, "100% F 1s", "DFT's"]], "BEB_cross_section_Å²": {"10 eV": 0.362, "12 eV": 1.26, "15 eV": 2.72, "20 eV": 5.79, "30 eV": 11.5, "50 eV": 16.9, "70 eV": 18.8, "100 eV": 19.3, "200 eV": 16.7, "500 eV": 10.6, "1000 eV": 6.61}, "its_peak": {"eV": 94, "Å²": 19.3}, "BEB_rate_coefficient_for_Maxwellian_electrons_m³_per_s": {"kT = 2 eV": 5.9e-16, "kT = 3 eV": 4e-15, "kT = 5 eV": 2.3e-14, "kT = 10 eV": 1.2e-13}, "agreement": "Its first level, at 8.88 eV, is 3% below ωB97M-V's vertical ionisation energy without its spin–orbit shift. Its peak is 18% above that on Hartree–Fock's levels, and its rate at kT = 3 eV is 29% above theirs."}, "in_ωB97M-V": {"dipole_moment_D": 1.64, "mean_polarisability_Å³": 13.3}, "atoms_in_ωB97X-D3(BJ)_Å": "Ir 0.000 0.000 0.000; H 0.205 1.512 -0.197; F -2.918 1.267 1.022; P -1.559 0.583 1.400; F -1.100 1.644 2.447; F -2.120 -0.493 2.389; F 3.009 0.043 -1.474; P 2.166 -0.126 -0.162; F 2.925 0.937 0.688; F 2.871 -1.412 0.384", "run_times": ["ωB97X-D3(BJ) relaxations of a neutral species, with its vibrations, and its single points in four functionals and with spin–orbit coupling, and its ions at that structure, its Hartree–Fock orbitals and its dipole in small fields, in PySCF (10 atoms): 1,270 s on 8 vCPUs (AMD EPYC).", "ωB97X-D3(BJ) single points of a neutral and its cation, with the neutral's Hartree–Fock orbitals and G0W0 levels, in PySCF (10 atoms): 190 s on 8 vCPUs (AMD EPYC)."]}